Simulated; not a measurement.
{"title": "A matched pair for the selective deposition of W: W(CO)₆, with aniline as the inhibitor, on TiN(100) and on SiO₂", "precursor": "W(CO)₆ [hexacarbonyltungsten]", "inhibitor": "aniline", "co-reactant": "H₂ [hydrogen]", "series": ["Selective deposition: each precursor, after aniline, on two surfaces. The first is bare TiN(100), and the second is amorphous SiO₂ with 4.1 OH per nm²"], "method": "Plane-wave PAW DFT, on periodic slabs. Learned potentials quenched any glass and proposed the poses and paths, and r²SCAN+rVV10 refined the lowest, so it gives the structures, bond lengths and charges. The other functionals' energies are single points on those structures, with hybrids only where the slab has a gap. A lower pose or path may exist, and only a few sorts of first reaction were searched. On a layer those were up to three sorts at what is left of the surface, and one attack on the inhibitor.", "known_errors": "Such calculations failed our test of whether they predict a measured selectivity. A kinetic rule, which we fixed beforehand, turned their energies into a call of growth on one surface, on the other, or with no selectivity. It was right for 22 of 50 published cases (44%), where always saying “no selectivity” is right for 25. Of the 25 selective cases it got 6 and had 3 backwards, and it called 9 of the other 25 selective. Where all the functionals agreed it was right for 19 of 38. On 24 further cases it got 11, as does that same guess. This tests the slabs, the energies and that rule together, and says nothing of any one energy's accuracy. The simpler comparisons of rates that are given here weren't tested themselves, and neither they nor the methods' agreement should be read as a forecast of whether or where a film grows. Each surface is one small, ideal patch, which is taken to stay as it is. A rate is that of the most reactive site that was found, however scarce, so a face with few such sites can seem as reactive as one with many. Steps, grain boundaries, dirt, later reactions, the precursor's decomposition in the gas and the growth of nuclei are left out, so a ratio of first steps' rates isn't a film's selectivity. This method's transition states missed our check against measurements: r²SCAN+rVV10 put 18 of 19, mostly of small molecules on silicon and metals, lower against the gas than experiments do, and was off by 0.38 eV on average (76% of their mean size, or 3.7 decades in a rate at 250 °C), and rev-vdW-DF2 by 0.30 eV (59%). A second check judged r²SCAN+rVV10's mean errors by pass marks that we fixed beforehand. Its measurements are mostly of small molecules, and its desorptions mostly of weakly bound ones, near 200 K. The 55 free-energy barriers to desorption from metals were 22% off, mostly too high, which passes, but is no better than guessing one value for all (rev-vdW-DF2 was 30% off, mostly too low, and misses). Without Au and Ag r²SCAN+rVV10's error is 32%, which would miss. The 31 on bare oxides and graphite were 18% off, which passes (rev-vdW-DF2 was 29% off, and misses). The 20 prefactors of desorption were 1.5 decades off, mostly too high, which only just passes, but is no better than guessing one value for all. The 16 free-energy barriers to a first reaction on metals were 26% off, mostly too low, which misses (rev-vdW-DF2 was 26% off, mostly too low, and misses). The 14 free-energy barriers to a layer's decomposition on metals were 51% off, mostly too high, which misses, and is no better than guessing one value for all (rev-vdW-DF2 was 50% off, and misses). The worst was four times too high, in a perfect layer that left its fragments no free site, and 3 more layers gave no value. The 10 chances that a precursor reacts at a collision were 4.2 decades off, too high in 8, which misses, and is no better than guessing one value for all (rev-vdW-DF2 was 4.0 decades off, too high in 8, and misses). About half of those references are our estimates from the dose that saturates a face, whereas the calculation is for its best site. The 12 chances that H₂ or CH₄ reacts at a collision with a metal were 1.6 decades off, too high in 12, which passes (rev-vdW-DF2 was 1.0 decades off, too high in 10, and passes). The 43 full layers' densities were 27% off, which misses. On metals the outcome was right for 42 of 43 molecules that react on heating, and 18 of 27 that leave whole, which misses. Another 5 of its slowest cases hadn't ended. No rate was checked for a precursor of Mo, Ru or Hf, on a native oxide, or for any precursor on a layer. The SiO₂ slab isn't in its lowest form. The values here count from the slab as it was prepared, unless they say otherwise.", "definitions": "Energies are electronic ones, in eV, with no zero-point term. A binding energy, a top and a reaction energy count from the surface and the molecule apart, and are negative where they lie lower. A reaction's top is its highest saddle, or what stands in for one, and its products may lie higher still. Its barrier is that top above the whole molecule's bound state, as it's given. No barrier was searched between that state and the gas or a path's start, so the desorption barrier is taken as the binding's size. A reaction's values are those of the site where its path was followed, and its product may lie lower at another. A table of the fastest reaction's rates takes each method's own fastest at each temperature. But on a layer each reaction's way in from the gas was followed too, and gives the top where it's the harder step. A layer's loss counts from the intact layer, with any co-reactant apart. It's that of one of the better-held molecules, so a weaker one may go sooner, and the last ones later. A method that has no value for it is given r²SCAN+rVV10's in the fates. Those and the uptakes are a freshly dosed layer's, before any co-reactant. A star marks what is bound to the surface, and ·H a molecule or ligand that has taken up a hydrogen.", "rates": {"about": "Rates are by transition-state theory, from each named method's energies on r²SCAN+rVV10's structures, with a value for each temperature. The spread is the range of the methods' logarithms. rev-vdW-DF2 and optB88-vdW are close kin, so their agreement shows little. Gases are ideal, with their translation, rigid rotation, symmetry number and spin. Calculated vibrations are r²SCAN+rVV10's harmonic ones, of the whole molecule and of the surface's light atoms that it engages. A small imaginary one counts as real, and any under 50 cm⁻¹ is raised to that. Estimated vibrations come from a rule of ours, which turns a gas's rigid motions into soft vibrations and is fitted to calculated ones, so their prefactors are only typical ones. On 919 calculated states, most of them outside that fit, it misses the free energy's thermal part by 12% on average (about 13-fold in a rate at 280 °C), and by far more with bulky ligands, so it's shifted to match a like calculated state where there is one. For a bulky precursor that is bonded or reacting on an insulator's layer, that shift instead comes from fits of ours to how tightly its structure is held, made on about 4,000 calculated states. With each face left out in turn, they miss those states' thermal part by 5% on average (about threefold in a rate at 250 °C). They're less sure in the most crowded states, and at a top that is no saddle. On a conductor's layer the same fits are used, and are less sure, since they were made on insulators. They're corrected there by half of their mean miss on the clean face, for that precursor or else for others. Every site is taken to cover 0.2 nm², to match the calculated one, to ignore its neighbours and to trap each molecule that strikes it while it's empty. Desorption follows from that by detailed balance. “At once” marks a constant over kT/h, about 10¹³ s⁻¹, where this theory fails and no spread is given. A reaction's rate is how fast an unreacted site is converted for good, if that were its only reaction. A product can fall back until its by-product leaves, or until a further step uses it up, which is assumed to take a second. Only the time that a site spends unreacted is counted, so a rate can exceed that step's. A layer's group that leaves as a molecule counts as lost only once it's in the gas. An H atom that splits off an arriving molecule on a metal is assumed not to return. The rate includes the wait for a molecule, so it can't exceed the collisions, and methods that all reach that limit may still differ on the barrier. Tunnelling, other conformers and a weakly bound molecule's free gliding are left out, so the spread isn't the whole error. These are single steps on an ideal face, and not rates of growth.", "celsius": [150, 250, 350], "pressures_Pa": {"precursor": 10, "inhibitor": 100, "co-reactant": 100}}, "surfaces": {"TiN(100)": {"is": "bare TiN(100)", "work_function_eV": {"r²SCAN+rVV10": 2.79}}, "SiO₂": {"is": "amorphous SiO₂ with 4.1 OH per nm²", "note": "This is one patch of 1.5 nm² of one glass, whose sites differ from each other and from other patches'. It has strained small rings, and hollows about 5 Å deep.", "slab's_band_edges_from_the_vacuum_eV": {"r²SCAN+rVV10": {"highest_filled": -8.15, "lowest_empty": -1.93}, "HSE06-D3(BJ)": {"highest_filled": -9.09, "lowest_empty": -1.75}}}}, "precursor_on_the_clean_surfaces": {"TiN(100)": {"cell": "1.16 nm², 104 atoms before the gas, 3×3 k-points and 540 eV", "whole_molecule": {"held_by": "2 bonds between its C and the face's Ti and 4 bonds between its O and the face's Ti", "shortest_distances_Å": {"its C to the face's Ti": 2.12, "its O to the face's Ti": 2.1}, "its_most_stretched_bond": "W–C, by 9%", "bader_charge_of_the_bound_molecule_e": -1.32, "binding_energy_eV": {"r²SCAN+rVV10": -1.7, "rev-vdW-DF2": -1.13, "optB88-vdW": -1.37, "spread": "0.57 eV (34%)"}, "vibrations": "calculated", "desorption": {"log10_prefactor_per_second_at_250_C": 19.4, "log10_rate_constant_per_second": {"r²SCAN+rVV10": [-0.4, 3.4, 6.0], "rev-vdW-DF2": [6.4, 8.9, 10.6], "optB88-vdW": [6.7, 8.7]}}}, "fastest_reaction_by_r²SCAN+rVV10_at_250_C": {"equation": "W(CO)₆ → W(CO)₅* + CO*", "doubts": ["Some of these results are doubtful; see the notes after them."], "sort": "scission of its W–CO bond", "lengths_at_its_top_Å": {"W–C, parting": 2.5}, "bader_charge_of_the_gas's_atoms_at_its_end_e": -1.61, "barrier_eV": {"r²SCAN+rVV10": 0.56, "rev-vdW-DF2": 0.53, "optB88-vdW": 0.51, "spread": "0.05 eV (9%)"}, "reaction_energy_eV": {"r²SCAN+rVV10": -2.57, "rev-vdW-DF2": -1.87, "optB88-vdW": -2.18, "spread": "0.70 eV (27%)"}, "vibrations": "calculated", "log10_prefactor_per_second_at_250_C": 13.7, "notes_on_the_results": {"doubts": ["Its reaction energy is that of a lower form of the product, to which no way was calculated."]}}, "log10_rate_of_the_fastest_reaction_per_site_per_second": {"r²SCAN+rVV10": [4.1, 4.1, 4.0], "rev-vdW-DF2": [4.1, 2.2, -0.7], "optB88-vdW": [4.1, 4.0, 1.8], "spread": [0.0, 1.9]}}, "SiO₂": {"cell": "1.45 nm², 101 atoms before the gas, 1×1 k-points and 540 eV", "whole_molecule": {"held_by": "2 hydrogen bonds between its O and the face's H", "shortest_distances_Å": {"its O to the face's H": 1.9}, "bader_charge_of_the_bound_molecule_e": 0.0, "binding_energy_eV": {"r²SCAN+rVV10": -0.77, "rev-vdW-DF2": -0.64, "optB88-vdW": -0.96, "HSE06-D3(BJ)": -0.91, "ωB97M-V": -0.79, "spread": "0.32 eV (42%)"}, "vibrations": "calculated", "desorption": {"log10_prefactor_per_second_at_250_C": 17.7, "log10_rate_constant_per_second": {"r²SCAN+rVV10": [9.9, 11.4], "rev-vdW-DF2": [11.3, 12.5, "at once"], "optB88-vdW": [7.5, 9.5, 10.8], "HSE06-D3(BJ)": [8.1, 9.9, 11.2], "ωB97M-V": [9.5, 11.1, 12.1]}}}, "fastest_reaction_by_r²SCAN+rVV10_at_250_C": {"equation": "W(CO)₆ → W(CO)₅* + CO", "sort": "loss of its CO to the gas", "lengths_at_its_top_Å": {"W–C, parting": 2.97, "W–O, forming": 2.84}, "barrier_eV": {"r²SCAN+rVV10": 1.35, "rev-vdW-DF2": 1.36, "optB88-vdW": 1.29, "HSE06-D3(BJ)": 1.36, "ωB97M-V": 1.2, "spread": "0.16 eV (12%)"}, "top_eV": {"r²SCAN+rVV10": 0.58, "rev-vdW-DF2": 0.71, "optB88-vdW": 0.33, "HSE06-D3(BJ)": 0.44, "ωB97M-V": 0.41, "spread": "0.38 eV (66%)"}, "reaction_energy_with_the_by_product_in_the_gas_eV": {"r²SCAN+rVV10": 0.41, "rev-vdW-DF2": 0.54, "optB88-vdW": 0.19, "HSE06-D3(BJ)": 0.28, "ωB97M-V": 0.17, "spread": "0.37 eV (90%)"}, "desorption_barrier_of_the_by_product_eV": {"r²SCAN+rVV10": 0.11, "rev-vdW-DF2": 0.09, "optB88-vdW": 0.13, "HSE06-D3(BJ)": 0.12, "ωB97M-V": 0.11, "spread": "0.04 eV (36%)"}, "vibrations": "calculated", "log10_prefactor_per_second_at_250_C": 13.2}, "log10_rate_of_the_fastest_reaction_per_site_per_second": {"r²SCAN+rVV10": [-8.3, -6.9, -5.8], "rev-vdW-DF2": [-9.9, -8.1, -6.9], "optB88-vdW": [-5.3, -3.8], "HSE06-D3(BJ)": [-6.7, -5.5], "ωB97M-V": [-6.3, -5.2]}}}, "inhibitor_on_the_clean_surfaces": {"TiN(100)": {"cell": "1.16 nm², 104 atoms before the gas, 3×3 k-points and 510 eV", "whole_molecule": {"held_by": "1 bond between its N and the face's Ti", "shortest_distances_Å": {"its N to the face's Ti": 2.37}, "bader_charge_of_the_bound_molecule_e": -0.05, "binding_energy_eV": {"r²SCAN+rVV10": -1.35, "rev-vdW-DF2": -1.16, "optB88-vdW": -1.31, "spread": "0.19 eV (14%)"}, "vibrations": "calculated", "desorption": {"log10_prefactor_per_second_at_250_C": 17.6, "log10_rate_constant_per_second": {"r²SCAN+rVV10": [2.8, 5.7, 7.6], "rev-vdW-DF2": [5.0, 7.5, 9.1], "optB88-vdW": [3.2, 6.0, 7.9], "spread": [2.2, 1.8, 1.5]}}}, "fastest_reaction_by_r²SCAN+rVV10_at_250_C": {"equation": "aniline → NHPh* + H*, by N–H scission, with the H going to the face's N", "doubts": ["Some of these results are doubtful; see the notes after them."], "sort": "scission of its N–H bond at the face's N", "lengths_at_its_top_Å": {"N–H, parting": 1.37, "H–N, forming": 1.25}, "bader_charge_of_the_gas's_atoms_at_its_end_e": -0.31, "barrier_eV": {"r²SCAN+rVV10": 0.86, "rev-vdW-DF2": 0.89, "optB88-vdW": 0.93, "spread": "0.07 eV (8%)"}, "reaction_energy_eV": {"r²SCAN+rVV10": -0.71, "rev-vdW-DF2": -0.42, "optB88-vdW": -0.57, "spread": "0.29 eV (41%)"}, "vibrations": "calculated and estimated", "log10_prefactor_per_second_at_250_C": 12.7, "notes_on_the_results": {"doubts": ["By r²SCAN+rVV10 at 250 °C its H could return within a second, so its rate holds only if that H is carried off."]}}, "other_reactions": [{"equation": "aniline → C₆H₆N* + H*, by C–H scission, on the face's metal atoms", "doubts": ["Some of these results are doubtful; see the notes after them."], "r²SCAN+rVV10": {"reaction_energy_eV": -0.55}, "notes_on_the_results": {"doubts": ["Its reaction energy is that of a lower form of the product, to which no way was calculated."]}}, {"equation": "aniline → C₆H₆N* + H*, by C–H scission, with the H going to the face's N", "r²SCAN+rVV10": {"reaction_energy_eV": -0.03}, "notes_on_the_results": {"doubts": ["At 250 °C its product mostly falls back."]}}]}, "SiO₂": {"cell": "1.45 nm², 101 atoms before the gas, 1×1 k-points and 540 eV", "whole_molecule": {"held_by": "1 hydrogen bond between its N and the face's H", "shortest_distances_Å": {"its N to the face's H": 1.73}, "bader_charge_of_the_bound_molecule_e": 0.11, "binding_energy_eV": {"r²SCAN+rVV10": -1.13, "rev-vdW-DF2": -1.03, "optB88-vdW": -1.3, "HSE06-D3(BJ)": -1.16, "ωB97M-V": -1.17, "spread": "0.27 eV (24%)"}, "vibrations": "calculated", "desorption": {"log10_prefactor_per_second_at_250_C": 17.4, "log10_rate_constant_per_second": {"r²SCAN+rVV10": [7.5, 9.0], "rev-vdW-DF2": [6.3, 8.5, 9.9], "optB88-vdW": [5.8, 7.7], "HSE06-D3(BJ)": [7.2, 8.8], "ωB97M-V": [7.1, 8.7]}}}, "fastest_reaction_by_r²SCAN+rVV10_at_250_C": {"equation": "OH* + aniline → NHPh* + H₂O", "doubts": ["Some of these results are doubtful; see the notes after them."], "sort": "condensation of its N–H with the face's O–H group", "lengths_at_its_top_Å": {"N–H, parting": 1.34, "O–H, parting": 1.34, "Si–N, forming": 1.85, "H–O, forming": 1.18}, "barrier_eV": {"r²SCAN+rVV10": 1.66, "rev-vdW-DF2": 1.54, "optB88-vdW": 1.68, "HSE06-D3(BJ)": 1.67, "ωB97M-V": 1.8, "spread": "0.26 eV (16%)"}, "desorption_barrier_of_the_by_product_eV": {"r²SCAN+rVV10": 0.5, "rev-vdW-DF2": 0.38, "optB88-vdW": 0.46, "HSE06-D3(BJ)": 0.39, "ωB97M-V": 0.47, "spread": "0.12 eV (24%)"}, "vibrations": "calculated", "log10_prefactor_per_second_at_250_C": 11.8, "notes_on_the_results": {"doubts": ["An approximate top stands in for its transition state, so its rate is rough.", "Its top is a saddle that a separate search of ours found, and wasn't converged again here."]}}, "other_reactions": [{"equation": "aniline → NHPh* + H*, by N–H scission, opening one of the face's Si–O bonds", "r²SCAN+rVV10": {"reaction_energy_eV": -0.46}, "notes_on_the_results": {"doubts": ["At 250 °C its product mostly falls back."]}}]}}, "inhibitor_layers": {"TiN(100)": {"form": "a layer of C₆H₆N from aniline, held by N–Ti bonds (aniline → C₆H₆N* + ½ H₂)", "doubts": ["Some of these results are doubtful; see the notes after them."], "molecules_in_the_cell": 8, "height_Å": 6.5, "bonds_to_the_face": {"N–Ti": {"for_each_molecule": 1.0, "mean_Å": 1.97}}, "share_of_the_face_hidden_from_above": 0.92, "widest_opening_from_above_Å": 0.9, "widest_opening_with_one_missing_Å": 2.0, "energy_of_adding_the_first_eV": {"r²SCAN+rVV10": -1.27, "rev-vdW-DF2": -0.99, "optB88-vdW": -1.19, "spread": "0.28 eV (22%)"}, "loss_by_H₂": {"equation": "C₆H₆N* + H₂ → aniline + H*", "note": "In r²SCAN+rVV10 its top is crossed far faster than this, and the rate is set by the escape of what leaves.", "reaction_energy_with_the_by_product_adsorbed_eV": {"r²SCAN+rVV10": -0.02, "rev-vdW-DF2": 0.06, "optB88-vdW": 0.09, "spread": "0.11 eV"}, "reaction_energy_with_the_by_product_in_the_gas_eV": {"r²SCAN+rVV10": 1.66, "rev-vdW-DF2": 1.6, "optB88-vdW": 1.86, "spread": "0.26 eV (16%)"}, "vibrations": "calculated", "log10_rate_per_molecule_per_second": {"r²SCAN+rVV10": [-11.3, -7.4, -4.8], "rev-vdW-DF2": [-10.7, -6.9], "optB88-vdW": [-13.8, -9.4, -6.5]}}, "notes_on_the_results": {"doubts": ["The program warned of the cell with 4 molecules (density in vacuum).", "The program warned of the cell with 5 molecules (density in vacuum).", "The program warned of the cell with 6 molecules (density in vacuum).", "The program warned of the cell with 7 molecules (density in vacuum).", "The program warned of the cell with 8 molecules (density in vacuum).", "The program warned of the cell with 9 molecules (density in vacuum).", "The program warned of the layer with a hole (density in vacuum)."]}}, "SiO₂": {"form": "a layer of C₆H₆N from aniline, held by N–Si bonds, in place of some of the face's OH (aniline + OH* → C₆H₆N* + H₂O)", "molecules_in_the_cell": 5, "molecules_per_nm2": 3.4, "bonds_to_the_face": {"N–Si": {"mean_Å": 1.7}}, "hydrogen_bonds": {"the face's O–H to its N": {"for_each_molecule": 0.2, "mean_Å": 1.78}, "its N–H to the face's O": {"for_each_molecule": 0.2, "mean_Å": 2.17}}, "share_of_the_face_hidden_from_above": 0.81, "widest_opening_from_above_Å": 3.2, "widest_opening_with_one_missing_Å": 4.3, "energy_of_adding_the_first_eV": {"r²SCAN+rVV10": 0.11, "rev-vdW-DF2": 0.12, "optB88-vdW": -0.07, "HSE06-D3(BJ)": -0.05, "ωB97M-V": 0.0, "spread": "0.19 eV (173%)"}, "notes_on_the_results": {"doubts": ["By r²SCAN+rVV10 this form wouldn't be taken up in 100 s at 100 Pa and then stay for a second, between 100 and 300 °C, so the layer may not form.", "At 200 °C, with the inhibitor at 100 Pa and what it gives off at 0.1 Pa, this layer's free energy is about 0.4 eV a cell above that of a layer of 1 molecule, by r²SCAN+rVV10 and a lone molecule's thermal terms. So it would fill only with more of the inhibitor, or less of that gas."]}}}, "precursor_on_a_full_layer": {"TiN(100)": {"cell": "1.78 nm², with 264 atoms in the slab and its layer, 2×2 k-points and a cutoff of 540 eV", "whole_molecule": {"held_by": "no bond or hydrogen bond, going by distances", "shortest_distances_Å": {"its C to an inhibitor's H": 2.56}, "bader_charge_of_the_bound_molecule_e": -0.02, "binding_energy_eV": {"r²SCAN+rVV10": -0.32, "rev-vdW-DF2": -0.24, "optB88-vdW": -0.42, "spread": "0.18 eV (56%)"}, "vibrations": "estimated", "desorption": {"log10_rate_constant_per_second": {"r²SCAN+rVV10": ["at once", "at once", "at once"], "rev-vdW-DF2": ["at once", "at once", "at once"], "optB88-vdW": [12.8, "at once", "at once"]}}}, "fastest_reaction_by_r²SCAN+rVV10_at_250_C": {"equation": "W(CO)₆ → W(CO)₅* + CO*", "doubts": ["Some of these results are doubtful; see the notes after them."], "sort": "scission of its W–CO bond", "lengths_at_its_top_Å": {"W–C, parting": 3.17}, "barrier_eV": {"r²SCAN+rVV10": 2.39, "rev-vdW-DF2": 2.43, "optB88-vdW": 2.29, "spread": "0.14 eV (6%)"}, "reaction_energy_eV": {"r²SCAN+rVV10": 0.93, "rev-vdW-DF2": 1.15, "optB88-vdW": 0.8, "spread": "0.35 eV (38%)"}, "vibrations": "estimated", "log10_prefactor_per_second_at_250_C": 11.4, "notes_on_the_results": {"doubts": ["By r²SCAN+rVV10 at 250 °C its product mostly falls back, so its rate rests on the assumed further step, and would be higher if that is quicker.", "Its saddle wasn't followed down to the reactants and the products."]}}}, "SiO₂": "It wasn't calculated, since this layer isn't shown to stay at any of these temperatures, by any of the methods."}, "precursor_on_a_layer_with_one_molecule_missing": {"SiO₂": "It wasn't calculated, since this layer isn't shown to stay at any of these temperatures, by any of the methods."}, "run_times": {"about": "Measured hours of all the calculations that this pair draws on, most of which other records share. A card is a GPU.", "programs": ["dft", "dft", "PET-MAD-S 1.6.0", "simple-dftd3 1.7"], "r²SCAN+rVV10": {"core_hours": 1467.39}, "rev-vdW-DF2": {"core_hours": 153.84}, "optB88-vdW": {"core_hours": 168.45}, "HSE06-D3(BJ)": {"core_hours": 13.33, "card_hours": 0.09}, "ωB97M-V": {"core_hours": 27.75, "card_hours": 0.17}, "searches, and other runs": {"core_hours": 608.05, "card_hours": 0.25}}}